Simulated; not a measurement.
{"formula": "Y6Ni2S", "space_group": "P2_1/c", "property": "electric field gradients and quadrupole couplings", "method": {"name": "r²SCAN", "program": "our DFT code", "known_error": "These runs use our DFT code's usual PAW data, as the ground state did."}, "notes": ["The gradients are for atoms at rest. Vzz is the tensor's principal value of largest size. A coupling is the size of eQVzz/h, for the isotope's tabulated quadrupole moment Q (Stone, IAEA, INDC(NDS)-0833, 2021). A site's number counts its element's sites in the structure's order.", "The gradients are those of the magnetic state, whose order, uneven filling of the orbitals or slight distortion can give a site a gradient or an asymmetry that the structure's symmetry forbids. Where it makes a site's atoms differ, the largest is given. An NQR line leaves out the hyperfine field of that order, which would split it."], "caution": "Some of these results are doubtful; see the notes after them.", "values": {"sites": {"Y1": {"Vzz_1e21_V_per_m2": 4.22, "asymmetry": 0.25}, "Y2": {"Vzz_1e21_V_per_m2": 3.86, "asymmetry": 0.41}, "Y3": {"Vzz_1e21_V_per_m2": 3.09, "asymmetry": 0.42}, "Ni": {"Vzz_1e21_V_per_m2": 5.97, "asymmetry": 0.83, "isotope": "61Ni", "quadrupole_coupling_size_MHz": 23.4, "highest_NQR_line_MHz": 13.0}, "S": {"Vzz_1e21_V_per_m2": -1.08, "asymmetry": 0.17, "Vzz_axis": "at 15° to its shortest bond (to Y)", "isotope": "33S", "quadrupole_coupling_size_MHz": 1.82, "highest_NQR_line_MHz": 0.913}}}, "structure": {"cell": {"a": 6.476, "b": 7.038, "c": 11.697, "beta": 121.06}, "sites": [["Y", "4e", 0.0989, 0.0503, 0.2529], ["Y", "4e", 0.2559, 0.6677, 0.0749], ["Y", "4e", 0.4108, 0.1833, 0.0735], ["Ni", "4e", 0.3177, 0.1109, 0.7657], ["S", "2a", 0, 0, 0]], "relaxed_in": "r²SCAN", "starting_structure": "a calculated one from the Alexandria database"}, "ground_state": {"method": "r²SCAN", "program": "our DFT code", "energy_above_hull_meV_per_atom": 48, "magnetic_order": "ferromagnetic", "kind_of_order_is_decided_in_this_method": false}, "notes_on_the_results": {"notes": ["By Löwdin's projections in our DFT code, S's p orbital along the axis of Vzz holds 1.57 electrons, and the two across it 1.57 each on average. These counts move charge from anions to cations, so they compare only between sites with like neighbours, and to about 0.03 electron. In our tests an imbalance of under 0.2 electron followed the gradient poorly.", "The gradient at Ni is less sure than the known error says. In our repeats of gradients over 0.3 × 10²¹ V/m² that passed our other checks, our DFT code's and VASP's sizes differed by over a quarter at 17 of 48 sites of Ni, against 4% of the sites of most other elements.", "At Y1, Y2, Y3 and Ni, a coarser mesh of k-points may change the gradient by up to a quarter, or by 0.04 × 10²¹ V/m² where it is small.", "Where the asymmetry is near 1, Vzz's sign and axis say little.", "The remaining notes are on the crystal's structure and ground state.", "The magnetic order is undecided, since a rougher run with opposed spins, which are slight within the atomic spheres, ended near or below parallel spins and wasn't followed up. DFT often gives a metal weak moments that the real one lacks, so this one's may not be real."]}, "run_times": {"this_property": ["Our DFT code, r²SCAN single point with electric field gradients (18 atoms, 420 k-points, spin-polarised): 7.4 min on 16 vCPUs (Intel Xeon).", "Our DFT code, r²SCAN single point with electric field gradients on a coarser k-mesh as a check (18 atoms, 216 k-points, spin-polarised): 2.0 min on 16 vCPUs (Intel Xeon).", "Our DFT code, r²SCAN single point, 2 runs (18 atoms, 216 k-points, spin-polarised): 3.6 to 8.8 min each on 16 vCPUs (Intel Xeon).", "Together these used 5.8 vCPU-hours."]}}